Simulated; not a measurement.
{"formula": "TmCu3S3", "space_group": "R-3", "property": "effective masses", "method": {"name": "r²SCAN without spin–orbit coupling or phonons, as the bare bands' conductivity masses, averaged over each edge's carriers at 300 K", "program": "Our DFT code and BoltzTraP2 26.3.1", "known_error": "We have no test with 4f electrons in the core, and in our tests against HSE06 with spin–orbit coupling, r²SCAN's mean masses were 8% off for the electrons of 12 semiconductors and 13% off for the holes of nine, which were mostly too light."}, "notes": ["A carrier's mass is the harmonic mean over directions.", "The distance to the next band is the least at one k-point, among the states within 0.1 eV of the edge.", "Real 4f levels, which are left out, can lie within the gap, and then take the place of a band edge.", "Spin–orbit coupling splits a degenerate valence top, and can make the holes' density-of-states mass lighter.", "Coordinates of k are in the reciprocal axes of the conventional cell.", "The remaining notes are on the crystal's structure and ground state.", "Tm is calculated as trivalent, with its 4f electrons held in the core, so their moment and levels are left out. Its PAW file is pslibrary's, regenerated with an added f projector that was set by agreement with VASP.", "Tm's empty 4f level may really lie below the conduction band, and narrow the gap.", "r²SCAN puts Cu's and Ag's filled d levels too high, so such a compound's gap is typically 0.6 to 1.1 eV too narrow, and can close."], "structure": {"cell": {"a": 6.623, "c": 18.877}, "sites": [["Tm", "6c", 0, 0, 0.1664], ["Cu", "18f", 0, 0.3379, 0.6236], ["S", "18f", 0.0006, 0.3323, 0.7507]], "relaxed_in": "r²SCAN", "starting_structure": "a calculated one from the Materials Project"}, "values": {"electron_mass_mₑ": 0.84, "electron_masses_by_direction_mₑ": {"in the ab plane": 0.83, "along c": 0.88}, "electron_density_of_states_mass_mₑ": 2.1, "effective_density_of_conduction_states_at_300_K_per_cm3": 7.8e+19, "conduction_bottom_at": "zone-boundary point k = (0.5, 0, 0.5)", "distance_to_the_next_conduction_band_eV": 0.25, "hole_mass_mₑ": 0.7, "hole_masses_by_direction_mₑ": {"in the ab plane": 0.55, "along c": 1.4}, "hole_density_of_states_mass_mₑ": 1.3, "effective_density_of_valence_states_at_300_K_per_cm3": 3.6e+19, "valence_top_at": "Γ", "distance_to_the_next_valence_band_eV": 0.0}, "ground_state": {"method": "r²SCAN", "program": "our DFT code", "energy_above_hull_meV_per_atom": 0, "magnetic_order_without_4f_moments": "none"}, "notes_on_the_results": {"notes": ["Two bands meet at the valence top, to within 5 meV."]}, "run_times": {"this_property": ["Our DFT code, r²SCAN single point with band energies (14 atoms, 50 k-points, bands at 43 k-points): 27 s on 4 vCPUs (Intel Xeon).", "Our DFT code, r²SCAN single point with band energies, 5 runs (14 atoms, 50 k-points): from 14 s (bands at 293 k-points) to 36 s (bands at 320 k-points) on 16 vCPUs, summing to 1.9 min.", "BoltzTraP2, band interpolation and Boltzmann transport (14 atoms, 6 bands, 809 irreducible k-points): 33 s on 4 vCPUs (AMD EPYC).", "Together these used 34 vCPU-minutes."]}}